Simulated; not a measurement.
{"formula": "ZrS3", "space_group": "P2_1/m", "property": "point defect", "of": {"defect": "S vacancy", "site": ["S", "2e", 0.0274, 0.25, 0.8285]}, "method": {"name": "DD-RSH-CAM supercell at one k-point, with the atoms held where r²SCAN+rVV10 left them after a search in PBEsol, and corrected for its size", "program": "VASP 6.6.1, with our DFT code for the band gap and the permittivities, and pydefect 0.10.1 for the correction", "known_error": "Seven anion vacancies' levels were 0.2 eV from measured ones on average."}, "notes": ["Charges from +2 to −2 were calculated, in a supercell of 48 atoms whose images lie 9.8 Å apart. There, at one mean-value k-point, away from Γ, VASP relaxed nine defect structures with PBEsol, and then, with r²SCAN+rVV10, the best at each charge that the defect held. A relaxation stops, often at its first step in the second functional, once it is predicted to gain under 4 meV more in the first or 8 meV in the second, and that gain is counted. One that runs out of steps may have up to 50 meV left. The size correction (after Kumagai and Oba) uses a static permittivity of 6.0 to 15.4 by axis. Of three sites it is on the one that is lowest at a charge of 0, by 0.00 and 2.86 eV in PBEsol. Its other charges were started only there, and on another site its levels may differ.", "VASP then ran DD-RSH-CAM on one of the defect's structures and on the perfect cell, with the atoms held. Those are the states that were stable in r²SCAN or might become so, and the hybrid hasn't tested any other charge. The valence-band top is the perfect cell's highest level, moved by r²SCAN's step from its k-point to the true top, and the gap of 2.2 eV is DD-RSH-CAM's by our DFT code. DD-RSH-CAM's share of exact exchange falls from 100% at short range to 14% at long range, which is the inverse of the crystal's electronic permittivity, and is half way between at 0.4 Å. Where a band edge is made of d levels whose shell isn't full, DD-RSH-CAM's gap can be far too wide: by 1 to 3 eV in the monoxides from MnO to NiO (Liu et al., 2020, J. Phys.: Condens. Matter 32, 015502). In our tests it is 0.7 eV too wide in TiO₂, whose shell is empty, and in LiCoO₂, whose cobalt has no moment, it is 6.5 eV where HSE06 gives 4.2.", "Only the nearest neighbours are listed, so longer bonds may be left out.", "The remaining notes are on the crystal's structure and ground state.", "The gap in r²SCAN+rVV10 is typically 20 to 30% too narrow, by our tests."], "values": {"host_band_gap_eV": 2.24, "stable_charges": [0], "transition_levels": []}, "structure": {"cell": {"a": 5.147, "b": 3.637, "c": 9.014, "beta": 97.38}, "sites": [["Zr", "2e", 0.2153, 0.25, 0.3453], ["S", "2e", 0.0274, 0.25, 0.8285], ["S", "2e", 0.626, 0.25, 0.8317], ["S", "2e", 0.7375, 0.25, 0.4456]], "relaxed_in": "r²SCAN+rVV10", "starting_structure": "a calculated one from the Materials Project"}, "ground_state": {"method": "r²SCAN+rVV10", "program": "our DFT code", "energy_above_hull_meV_per_atom": 0, "magnetic_order": "none"}, "notes_on_the_results": {"notes": ["The defect is neutral at every Fermi level, with no level found in the gap. No positive state was found to be stable in the gap. No negative state was found to be stable in the gap.", "Counting from the valence-band top, the study from r²SCAN+rVV10's energies, in HSE06's gap of 2.0 eV, has no level in the gap.", "At a charge of 0, one S atom nearby moves 1.1 Å, to lie between two empty sites, and then has 2 Zr at 2.44 Å."]}, "run_times": {"this_property": ["Our DFT code, r²SCAN DFPT permittivity and Born charges with their ground state (8 atoms, 96 k-points, 96-point k-mesh for the density and further k-points of its own for the field's response): 12 s on 16 vCPUs (AMD EPYC).", "Our DFT code, RPA@r²SCAN dielectric matrix at one q-point with its ground state (8 atoms, 4 k-points, 698 empty bands, 150 eV screening cutoff): 10 s on 16 vCPUs (AMD EPYC).", "Our DFT code, DD-RSH-CAM single point (8 atoms, 96 k-points): 78 s on 16 vCPUs (Intel Xeon).", "Our DFT code, DD-RSH-CAM's screened stand-in single point with band energies (8 atoms, 96 k-points, bands at 3 k-points): 61 s on 16 vCPUs (AMD EPYC).", "Our DFT code, r²SCAN single point, 2 runs (8 atoms): 8 s (60 k-points) and 21 s (210 k-points) on 4 vCPUs (Intel Xeon).", "Our DFT code, r²SCAN single point with band energies, 4 runs (8 atoms): from 9 s (60 k-points, bands at 125 k-points) to 20 s (120 k-points, bands at 4 k-points) on 4 vCPUs (Intel Xeon), summing to 58 s.", "Our DFT code, HSE06 single point with band energies (8 atoms, 96 k-points, bands at 3 k-points): 46 s on 16 vCPUs (AMD EPYC).", "Our DFT code, r²SCAN DFPT Γ-point phonons, permittivity and Born charges with their ground state (8 atoms, 96 k-points, 96-point k-mesh for the density and further k-points of its own for the field's response): 16 s on 16 vCPUs (AMD EPYC).", "pydefect, finite-size charge corrections, 6 runs: 2 s each on 4 vCPUs (AMD EPYC), summing to 12 s.", "Its runs, timed or not, include those on the perfect crystal, and the semilocal search for the defect's structures."]}}